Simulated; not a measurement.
{"formula": "Y8PdTe4Se3", "space_group": "R-3m", "property": "relaxed structure and formation energy", "method": {"name": "r²SCAN+rVV10", "program": "dft"}, "notes": ["A learned potential took the relaxation's first steps, and DFT finished it. No distortion of lower symmetry was looked for, except any that an order of spins or orbitals brings, so the crystal may be unstable against one.", "The values with spin–orbit coupling rest on a further run, with no atom moved. All the others leave it out.", "The hull is built from a list of measured and predicted phases of these elements, in the same method. Most of those were relaxed by a learned potential and then loosely by DFT, which in a few left the potential's cell as it was.", "In our tests the cohesive energies of 22 transition metals missed by 0.4 eV per atom on average, and a compound carries its elements' errors in proportion.", "The states at the Fermi level are averaged over about 0.1 eV.", "A label such as Y1 counts that element's sites, in the structure's order.", "Our list of phases has no other structure of this formula, so none was compared."], "structure": {"cell": {"a": 8.391, "c": 20.944}, "sites": [["Y", "6c", 0, 0, 0.2588], ["Y", "18h", 0.1599, 0.8401, 0.0731], ["Pd", "3a", 0, 0, 0], ["Te", "3b", 0, 0, 0.5], ["Te", "9d", 0.5, 0, 0.5], ["Se", "9e", 0.5, 0, 0]], "relaxed_in": "r²SCAN+rVV10", "before_relaxation": {"source": "a calculated one from the Alexandria database", "space_group": "R-3m", "cell": {"a": 8.439, "c": 21.08}, "sites": [["Y", "6c", 0, 0, 0.2603], ["Y", "18h", 0.1618, 0.8382, 0.073], ["Pd", "3a", 0, 0, 0], ["Te", "3b", 0, 0, 0.5], ["Te", "9d", 0.5, 0, 0.5], ["Se", "9e", 0.5, 0, 0]]}}, "values": {"formation_energy_eV_per_atom": -1.672, "energy_above_hull_meV_per_atom": 25, "cohesive_energy_eV_per_atom": 5.25, "band_gap_eV": 0.0, "states_at_fermi_level_per_eV_per_atom": 0.41, "unenhanced_sommerfeld_coefficient_mJ_per_K2_per_mol_of_atoms": 0.97, "density_g_per_cm3": 6.1, "volume_Å3_per_atom": 26.61, "magnetic_order": "none", "formation_energy_with_spin_orbit_eV_per_atom": -1.667, "band_gap_with_spin_orbit_eV": 0.0, "states_at_fermi_level_with_spin_orbit_per_eV_per_atom": 0.41, "dimensions_of_bonding": 3, "is_polar": false, "nearest_neighbours_Å": {"Y–Pd": 2.78, "Y–Se": 2.88, "Y–Te": 3.08}, "neighbours": {"Y1": "3 Se at 2.88 Å and 3 Te at 3.10 Å [YSe₃Te₃ octahedron, angles 85 to 93°]", "Y2": "1 Pd at 2.78 Å, 2 Se at 2.91 Å and 3 Te (2 at 3.08 and 1 at 3.19 Å)", "Pd": "6 Y at 2.78 Å [octahedron]", "Te1": "6 Y at 3.19 Å", "Te2": "6 Y (4 at 3.08 and 2 at 3.10 Å)", "Se": "6 Y (2 at 2.88 and 4 at 2.91 Å)"}, "shortest_distances_of_other_pairs_Å": {"Y–Y": 3.84}, "lowest_mixture_of_other_formulas": [{"formula": "Y2TeSe", "space_group": "P6_3/mmc", "share_of_atoms": 0.75, "formation_energy_eV_per_atom": -1.85, "structure_is_by_analogy": true}, {"formula": "YPd", "space_group": "Cmcm", "share_of_atoms": 0.125, "formation_energy_eV_per_atom": -0.905, "structure_is_from": "the Materials Project"}, {"formula": "YTe", "space_group": "P6_3/mmc", "share_of_atoms": 0.125, "formation_energy_eV_per_atom": -1.578, "structure_is_by_analogy": true}], "energy_above_that_mixture_meV_per_atom": 25}, "notes_on_the_results": {"notes": ["Through its 3 Te and 3 Se, Y1 shares edges with 12 Y, and corners with 6 Y (Y–Se/Te–Y 180°). Through its 3 Te and 2 Se, Y2 shares edges with 8 Y, and corners with 9 Y (Y–Se/Te–Y 82 to 180°). That count leaves out Pd.", "The formation energy is relative to hcp Y (ferromagnetic in r²SCAN+rVV10, unlike the real metal; the moments lower that metal by about 40 meV per Y atom), fcc Pd (ferromagnetic in r²SCAN+rVV10, unlike the real metal; the moments lower that metal by about 10 meV per Pd atom), trigonal Te and trigonal Se.", "The YTe in the mixture lies 35 meV per atom below a measured form, which is in space group Fm-3m (COD 9008769).", "No lower state came from starting with parallel or opposed spins. The relaxation ended with a net 0.31 μB in its cell of 16 atoms, which counts as only a trace, so the final run had no spin."], "on_the_method": {"known_error": "On compounds with a large volume per atom in our tests, it missed measured formation enthalpies by 0.06 eV per atom and volumes by 1.7% on average. Its competing phases and elements may have used any of our builds. Put on one zero, their energies agreed within 0.13 meV per atom in nine of ten, but about one magnetic run in fifty ended in another state."}}, "run_times": {"relaxation_and_ground_state": ["The learned potential PET-MAD, first guess at the structure, which DFT may not use (16 atoms): 12 s on 4 vCPUs (AMD EPYC).", "r²SCAN+rVV10 single point, 3 runs (16 atoms): from 16 s (108 k-points, light settings) to 27 s (3×3×3 k-mesh, spin-polarised) on 4 vCPUs (AMD EPYC), summing to 62 s.", "r²SCAN+rVV10 single point, 10 runs: from 8 s to 49 s (both of those: 16 atoms, 108 k-points, spin-polarised, light settings) on 16 vCPUs (AMD EPYC), summing to 3.9 min.", "r²SCAN+rVV10 relaxation (16 atoms, 108 k-points, spin-polarised, 6 steps): 36 s on 16 vCPUs (AMD EPYC).", "r²SCAN+rVV10 single point with band energies (16 atoms, 5×5×5 k-mesh, bands at 65 k-points): 21 s on 16 vCPUs (AMD EPYC).", "r²SCAN+rVV10 single point with density of states (16 atoms, 4×4×4 k-mesh, 8×8×8 k-mesh for the density of states): 15 s on 16 vCPUs (AMD EPYC).", "r²SCAN+rVV10+SOC single point with density of states (16 atoms, 4×4×4 k-mesh, 8×8×8 k-mesh for the density of states): 51 s on 16 vCPUs (AMD EPYC).", "Together these used 1.7 vCPU-hours."]}}